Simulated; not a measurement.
{"formula": "K3PdRh3O8", "space_group": "R-3m", "property": "Bader charges", "method": {"name": "r²SCAN, with Bader's analysis of the density", "program": "our DFT code", "known_error": "In our tests on over 100 crystals, our DFT code's and VASP's mean charges of an element differed by 0.01 e in the median, and by about 0.3 e at most, in perchlorates, where our DFT code's match a calculation with all the electrons."}, "notes": ["Sites are numbered by element in the order of the structure's list, and are given only where an element's atoms differ by 0.05 e or more.", "A Bader charge is not an oxidation state: in a salt it's usually smaller, and in an alloy it also counts how the atoms share the space.", "Our own script averages the atoms' charges, and gives any maximum of the density on a bond between two like atoms of a non-metal or metalloid to those atoms."], "caution": "The crystal's structure or ground state is in some doubt; see the notes after the results.", "structure": {"cell": {"a": 6.255, "c": 17.679}, "sites": [["K", "9d", 0.5, 0, 0.5], ["Pd", "3a", 0, 0, 0], ["Rh", "9e", 0.5, 0, 0], ["O", "6c", 0, 0, 0.2765], ["O", "18h", 0.1674, 0.8326, 0.6109]], "relaxed_in": "r²SCAN", "starting_structure": "a calculated one from the Alexandria database"}, "values": {"mean_charges_e": {"K": 0.84, "Pd": 1.33, "Rh": 1.34, "O": -0.99}, "charges_of_unlike_sites_e": {"O1": -1.04, "O2": -0.97}, "mean_basin_volumes_Å3": {"K": 17.0, "Pd": 11.8, "Rh": 12.6, "O": 12.0}}, "ground_state": {"method": "r²SCAN", "program": "our DFT code", "energy_above_hull_meV_per_atom": 10, "magnetic_order": "none"}, "notes_on_the_results": {"notes": ["The remaining notes are on the crystal's structure and ground state.", "In our tests on compounds of Rh, Ir, Pd, Pt or Au with oxygen or a halogen, so narrow a gap in r²SCAN was typically 45 to 65% narrower than HSE06's, which may itself be too wide."]}, "run_times": {"this_property": ["Our DFT code, r²SCAN single point with Bader charges (15 atoms, 6×6×6 k-mesh): 25 s on 4 vCPUs (Intel Xeon)."]}}